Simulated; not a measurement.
{"case": "N in place of Si at the interface of NiSi₂(111) on Si(111), type A", "method": "The results below are calculated by density functional theory, and not measured. Each follows the name of its functional. The learned potential PET-MAD relaxed 188 starting structures. From its lowest, undistorted sites, forms found in other regions and displacements of the best, r²SCAN in our DFT code (PAW, 500 eV, Gaussian smearing of 0.1 eV) relaxed 34 to 0.02 eV/Å on a shifted 3×3 k-mesh, and gave the listed sites' values on 6×6. The slab has a dipole correction. Its two ends are held, at the distance that PET-MAD's relaxation or else the clean cell gave, unless r²SCAN's stress across it was over 0.3 GPa and so reset that. HSE06, also in our DFT code, ran on the whole cell at r²SCAN's structures. Its value is its difference from r²SCAN on 3×3, added to r²SCAN's. Taking that on 2×2 instead moves the energies and shifts that are given by up to 0.14 eV. For 5 of HSE06's sites our DFT code warned that a state with a gap or unpaired electrons might lie lower, which wasn't pursued. Band edges are the bulk crystal's in the same functional, placed in the cell by the potential at its atoms. A site has spin only where a moment is given. Nothing has spin–orbit coupling.", "check_against_measurements": "This method failed its check against measurements: r²SCAN missed 14 segregation and partition energies at silicides and germanides by 0.46 eV (root mean square), against 0.28 eV for guessing zero, though nearly all of those rest on one study each and about half weren't at equilibrium. Its shifts at the lowest site missed 22 measured changes in the effective barrier, mostly at unknown densities of dopant, by 0.26 eV, against 0.29 eV for guessing no change, and had the right sign for only 11 of the 15 that were 0.1 eV or more. No measurement tested the segregation energy from the semiconductor's interior, which site is lowest, the barriers themselves, or any value in HSE06 or at the lower density.", "numerical_checks": "In 24 cases at contacts, r²SCAN single points in VASP came within 0.08 eV of our DFT code's for one segregation energy each and any shift, and a finer k-mesh moved those by up to 0.04 eV. A longer search found no lower site for that energy but for a form of Se in Si that only a dense sheet can take. A slab thinner by a fifth moved four dopants' energies at one contact by up to 0.07 eV from the semiconductor's interior and 0.13 eV from the metal's.", "limits": "This is one ordered interface at 0 K, with one dopant atom in each cell. It has no steps, dislocations, vacancies, clusters or second phases, which can dominate a real sample, and nothing tests whether so much of the dopant would dissolve.", "interface": "Calculated figures here are r²SCAN's, unless another method is named. NiSi₂ (fluorite type, space group Fm-3m, with a = 5.39 Å before straining) is laid with its (111) face on Si(111), and its [1 0 −1] direction along the semiconductor's [1 0 −1]. The semiconductor has r²SCAN's own lattice, and the contact is strained to fit it, by +1.1% both along that direction and across it. That leaves it under a mean tension of 2.3 GPa, which a relaxed film lacks. That stress lowers a dopant's energy inside the contact by about 0.07 eV for each 5 Å³ that it adds, and does the opposite for one that shrinks the crystal. The Si ends in a plane of 4 Si. The next plane has 4 Si, and the one over it 4 Ni. The bonds from the semiconductor to the contact, up to 1.2 times the sum of the covalent radii, are 4 Si–Si of 2.34 Å. In type A the two crystals have the same orientation. Each Ni atom at the interface has seven Si neighbours. The slab has 29 Å of the semiconductor under 14 Å of the contact. The contact's far face is held on the strained crystal's sites, and is bare. Hydrogen closes every bond of the semiconductor's far face. The learned potential PET-MAD searched over where each crystal ends and how the two lie, with single atoms of Ni and Si added or removed, and r²SCAN relaxed 3 of its lowest structures. The lowest of those was taken. Short anneals with that potential then found no lower arrangement of the same atoms. The search may have missed a lower structure, and kept only abrupt ones, so any mixing or further reaction of the two crystals is left out. The structure wasn't compared with a measured one.", "definitions": "The segregation energy is that of the cell with N on the lowest site found at the interface, less that with it on the lowest found in one side's interior, both in place of Si. It is negative where the dopant prefers the interface, which reaches from about 4.5 Å under the boundary to 3.4 Å over it. The boundary is the height at which Si, below, meets NiSi₂. The energies in sites count from that lowest site at the interface. Every cell is neutral and has one dopant, so in an interior too the dopants form a sheet. Its carriers can pass to the other side, 1 to 2 nm away, so that reference isn't a bulk crystal's at a set Fermi level. The shift is the doped cell's barrier for electrons less the clean cell's, from the electrostatic potential at the deep atoms of each side, so that it includes any band bending in the first 1 to 2 nm. The barrier for holes changes by as much the other way. A barrier lies between the Fermi level and a band edge of bulk Si, and is negative where the Fermi level is in that band. N was also tried in place of Ni or as an interstitial, with DFT only where the potential put that near the lowest. Sites that replace different atoms are compared at the chemical potentials that the crystals Si and NiSi₂ set.", "warnings": ["There is no value at a lower density, so how far the results are from a lone dopant's is untested.", "Some of these results are doubtful; see the notes after them."], "dopant_density_in_1e14_per_cm2": 1.95, "segregation_energy_eV": {"from the interior of Si": {"r2SCAN": -0.74, "HSE06": -0.87}, "from the interior of NiSi₂": {"r2SCAN": -1.29, "HSE06": -1.27}}, "electron_barrier_shift_eV": {"r2SCAN": -0.03, "HSE06": -0.06}, "lowest_site_at_the_interface": {"relaxed_in": "r2SCAN", "place": "the second atomic layer of Si", "sort": "in place of Si", "height_over_the_boundary_A": -2.1, "neighbours": "3 Si at 1.81 to 1.83 Å", "replaces_atom": 71, "moved_off_that_site_A": 0.5, "largest_move_of_another_atom_A": 1.1}, "partition_energy_eV": {"inside NiSi₂ less inside Si": {"r2SCAN": 0.55, "HSE06": 0.4}}, "barriers_eV": {"r2SCAN": {"clean": {"for electrons": 0.53, "for holes": 0.25}, "doped": {"for electrons": 0.5, "for holes": 0.28}}, "HSE06": {"clean": {"for electrons": 0.71, "for holes": 0.44}, "doped": {"for electrons": 0.65, "for holes": 0.5}}}, "over_all_sorts_of_site_in_r2SCAN": {"lowest_sort": {"at the interface": "as an interstitial", "inside Si": "as an interstitial", "inside NiSi₂": "as an interstitial"}, "segregation_energy_eV": {"from the interior of Si": -0.82, "from the interior of NiSi₂": -0.95}, "electron_barrier_shift_eV": -0.13}, "sites": [{"relaxed_in": "r2SCAN", "place": "the interior of Si", "sort": "as an interstitial", "height_over_the_boundary_A": -16.3, "neighbours": "3 Si at 1.72 to 1.77 Å", "largest_move_of_another_atom_A": 0.7, "counts_as_the_interface": false, "energy_eV": {"r2SCAN": 0.49}, "raises_the_upper_ends_levels_against_the_lowers_by_eV": {"r2SCAN": 0.34}}, {"relaxed_in": "r2SCAN", "place": "the interior of Si", "sort": "in place of Si", "height_over_the_boundary_A": -14.7, "neighbours": "3 Si at 1.83 to 1.86 Å", "replaces_atom": 36, "moved_off_that_site_A": 0.5, "moment_muB": {"r2SCAN": 0.9}, "counts_as_the_interface": false, "energy_eV": {"r2SCAN": 0.74, "HSE06": 0.87}}, {"relaxed_in": "r2SCAN", "place": "the sixth atomic layer of Si", "sort": "in place of Si", "height_over_the_boundary_A": -8.4, "neighbours": "3 Si at 1.82 to 1.86 Å", "replaces_atom": 40, "moved_off_that_site_A": 0.5, "moment_muB": {"r2SCAN": 0.8}, "counts_as_the_interface": false, "energy_eV": {"r2SCAN": 0.73}}, {"relaxed_in": "r2SCAN", "place": "the third atomic layer of Si", "sort": "in place of Si", "height_over_the_boundary_A": -4.2, "neighbours": "3 Si at 1.82 to 1.85 Å", "replaces_atom": 70, "moved_off_that_site_A": 0.5, "moment_muB": {"r2SCAN": 0.9}, "counts_as_the_interface": true, "energy_eV": {"r2SCAN": 0.75, "HSE06": 0.87}, "electron_barrier_shift_eV": {"r2SCAN": -0.01, "HSE06": -0.01}}, {"relaxed_in": "r2SCAN", "place": "the second atomic layer of Si", "sort": "in place of Si", "height_over_the_boundary_A": -2.1, "neighbours": "3 Si at 1.81 to 1.83 Å", "replaces_atom": 71, "moved_off_that_site_A": 0.5, "largest_move_of_another_atom_A": 1.1, "counts_as_the_interface": true, "energy_eV": {"r2SCAN": 0.0, "HSE06": 0.0}, "electron_barrier_shift_eV": {"r2SCAN": -0.03, "HSE06": -0.06}}, {"relaxed_in": "r2SCAN", "place": "the second atomic layer of Si", "sort": "in place of Si", "height_over_the_boundary_A": -2.0, "neighbours": "4 Si at 1.90 to 2.16 Å", "replaces_atom": 71, "counts_as_the_interface": true, "energy_eV": {"r2SCAN": 0.66}, "electron_barrier_shift_eV": {"r2SCAN": -0.18}}, {"relaxed_in": "r2SCAN", "place": "the first atomic layer of Si", "sort": "in place of Si", "height_over_the_boundary_A": -1.2, "neighbours": "4 Si at 1.99 to 2.07 Å", "replaces_atom": 72, "counts_as_the_interface": true, "energy_eV": {"r2SCAN": 0.78}, "electron_barrier_shift_eV": {"r2SCAN": -0.16}}, {"relaxed_in": "r2SCAN", "place": "the first atomic layer of Si", "sort": "in place of Si", "height_over_the_boundary_A": -1.0, "neighbours": "3 Si at 1.84 to 1.86 Å", "replaces_atom": 72, "moved_off_that_site_A": 0.5, "counts_as_the_interface": true, "energy_eV": {"r2SCAN": 0.72}, "electron_barrier_shift_eV": {"r2SCAN": -0.13}}, {"relaxed_in": "r2SCAN", "place": "the interface", "sort": "as an interstitial", "height_over_the_boundary_A": -0.5, "neighbours": "3 Si at 1.72 to 1.73 Å", "largest_move_of_another_atom_A": 0.9, "counts_as_the_interface": true, "energy_eV": {"r2SCAN": -0.34, "HSE06": -0.36}, "electron_barrier_shift_eV": {"r2SCAN": -0.13, "HSE06": -0.15}}, {"relaxed_in": "r2SCAN", "place": "the interior of NiSi₂", "sort": "as an interstitial", "height_over_the_boundary_A": 6.8, "neighbours": "2 Si at 1.67 Å and 1 Ni at 1.85 Å", "counts_as_the_interface": false, "energy_eV": {"r2SCAN": 0.61}}, {"relaxed_in": "r2SCAN", "place": "the interior of NiSi₂", "sort": "in place of Si", "height_over_the_boundary_A": 7.4, "neighbours": "2 Si at 1.75 to 1.78 Å and 2 Ni at 2.04 to 2.23 Å", "replaces_atom": 92, "moved_off_that_site_A": 1.1, "counts_as_the_interface": false, "energy_eV": {"r2SCAN": 1.4}}, {"relaxed_in": "r2SCAN", "place": "the interior of NiSi₂", "sort": "in place of Ni", "height_over_the_boundary_A": 7.8, "neighbours": "3 Si at 1.71 to 1.75 Å", "replaces_atom": 113, "moved_off_that_site_A": 1.4, "counts_as_the_interface": false, "energy_eV": {"r2SCAN": 0.69}}, {"relaxed_in": "r2SCAN", "place": "the interior of NiSi₂", "sort": "in place of Si", "height_over_the_boundary_A": 9.4, "neighbours": "2 Si at 1.72 to 1.76 Å and 2 Ni at 2.05 to 2.09 Å", "replaces_atom": 115, "moved_off_that_site_A": 1.2, "largest_move_of_another_atom_A": 0.8, "counts_as_the_interface": false, "energy_eV": {"r2SCAN": 1.29, "HSE06": 1.27}}], "change_in_an_electrons_potential_energy": {"about": "In r²SCAN, with the dopant on that lowest site: the median over the other atoms in slices of 4 Å, against the deep atoms of Si.", "height_over_the_boundary_A": [-30, -27, -22, -17, -14, -10, -6, -2, 2, 6, 10, 14], "eV": [0.0, 0.0, 0.0, 0.0, 0.0, 0.01, 0.03, -0.12, -0.07, 0.0, 0.03, 0.03]}, "structures": {"about": "Cartesian positions in Å, both relaxed in r²SCAN. The doped one has the lowest site at the interface, and began from PET-MAD's relaxed structure. Atoms count from 1.", "cell": [[7.6993, 0.0, 0.0], [-3.8496, 6.6678, 0.0], [0.0, 0.0, 59.6805]], "boundary_z": 38.21, "held_atoms": [1, 2, 8, 9, 15, 16, 22, 23, 29, 30, 31, 32, 117, 119, 120, 125, 127, 128, 133, 135, 136, 141, 143, 144], "clean": ["Si -1.917 3.330 7.995", "Si 0.008 4.442 8.755", "Si 0.009 4.441 11.109", "Si 1.934 5.553 11.896", "Si 1.935 5.552 14.252", "Si -3.840 6.664 15.038", "Si -3.839 6.663 17.395", "Si -3.842 6.665 7.995", "Si 1.932 1.108 8.755", "Si 1.934 1.107 11.109", "Si 3.859 2.219 11.896", "Si 3.860 2.219 14.252", "Si -1.915 3.330 15.038", "Si -1.914 3.330 17.395", "Si 1.932 3.331 7.995", "Si 3.857 4.442 8.754", "Si 3.859 4.441 11.109", "Si -1.916 5.553 11.896", "Si -1.915 5.552 14.252", "Si 0.010 6.664 15.038", "Si 0.011 6.664 17.395", "Si 0.008 6.664 7.995", "Si 5.782 1.108 8.755", "Si 5.784 1.107 11.109", "Si 0.009 2.219 11.896", "Si 0.010 2.218 14.252", "Si 1.935 3.330 15.038", "Si 1.936 3.330 17.395", "H -1.917 3.330 6.500", "H -3.842 6.665 6.500", "H 1.932 3.330 6.500", "H 0.008 6.664 6.500", "Si 1.935 1.107 18.181", "Si 1.936 1.107 20.538", "Si 3.861 2.218 21.324", "Si 3.862 2.218 23.681", "Si -1.913 3.329 24.467", "Si -1.912 3.329 26.825", "Si 0.013 4.441 27.611", "Si 0.014 4.440 29.968", "Si 1.938 5.552 30.753", "Si 0.011 4.441 18.181", "Si 0.012 4.441 20.538", "Si 1.936 5.552 21.324", "Si 1.937 5.552 23.681", "Si -3.837 6.663 24.467", "Si -3.837 6.663 26.825", "Si 1.937 1.107 27.610", "Si 1.939 1.106 29.968", "Si 3.863 2.218 30.753", "Si 5.785 1.107 18.181", "Si 5.786 1.107 20.538", "Si 0.011 2.218 21.324", "Si 0.012 2.218 23.681", "Si 1.937 3.329 24.467", "Si 1.938 3.329 26.825", "Si 3.862 4.441 27.610", "Si 3.863 4.440 29.968", "Si -1.912 5.552 30.753", "Si 3.860 4.441 18.181", "Si 3.861 4.441 20.538", "Si -1.914 5.552 21.324", "Si -1.912 5.552 23.681", "Si 0.012 6.663 24.467", "Si 0.013 6.663 26.825", "Si 5.787 1.107 27.610", "Si 5.788 1.106 29.968", "Si 0.013 2.218 30.753", "Si 1.939 5.551 33.111", "Si -3.836 6.663 33.896", "Si -3.832 6.661 36.256", "Si 1.942 1.105 37.035", "Si 1.973 1.087 39.379", "Si 3.864 2.217 33.111", "Si -1.912 3.329 33.896", "Si -1.907 3.327 36.256", "Si 0.017 4.439 37.035", "Si 0.048 4.421 39.379", "Si -1.911 5.551 33.111", "Si 0.013 6.663 33.896", "Si 0.018 6.661 36.256", "Si 5.791 1.105 37.035", "Si 5.822 1.087 39.379", "Si 0.014 2.218 33.111", "Si 1.938 3.329 33.896", "Si 1.943 3.327 36.256", "Si 3.866 4.439 37.035", "Ni -1.877 5.532 40.201", "Si -1.860 5.523 42.435", "Si 1.974 3.309 40.756", "Ni -3.786 6.634 43.185", "Si -3.802 6.644 45.497", "Si 0.060 4.414 43.909", "Ni 0.047 2.198 40.202", "Si 0.064 2.189 42.435", "Si 0.049 6.643 40.756", "Ni -1.861 3.300 43.185", "Si -1.877 3.310 45.497", "Si 1.985 1.080 43.909", "Ni 1.972 5.532 40.202", "Si 1.989 5.523 42.435", "Si -1.876 3.309 40.756", "Ni 0.064 6.634 43.185", "Si 0.048 6.644 45.497", "Si 3.910 4.414 43.909", "Ni 3.897 2.198 40.201", "Si 3.914 2.189 42.435", "Si -3.801 6.642 40.756", "Ni 1.989 3.301 43.185", "Si 1.973 3.310 45.497", "Si 5.835 1.080 43.909", "Si 3.898 4.421 39.379", "Ni 5.818 1.090 46.246", "Si 5.796 1.103 48.575", "Si -1.885 5.537 47.013", "Ni 3.867 2.217 49.332", "Si 3.862 2.220 51.662", "Si -3.835 6.663 50.129", "Ni 1.937 3.331 52.422", "Si 5.787 1.108 53.181", "Ni 3.893 4.424 46.246", "Si 3.871 4.437 48.575", "Si 0.040 2.203 47.013", "Ni 1.942 5.551 49.332", "Si 1.937 5.554 51.662", "Si -1.910 3.330 50.129", "Ni 0.012 6.665 52.422", "Si 3.862 4.442 53.181", "Ni 1.968 1.090 46.246", "Si 1.947 1.103 48.575", "Si 1.964 5.537 47.013", "Ni 0.017 2.217 49.332", "Si 0.013 2.220 51.662", "Si 0.015 6.663 50.129", "Ni -1.912 3.331 52.422", "Si 1.937 1.108 53.181", "Ni 0.044 4.424 46.246", "Si 0.022 4.437 48.575", "Si 3.889 2.203 47.013", "Ni -1.908 5.551 49.332", "Si -1.912 5.554 51.662", "Si 1.940 3.330 50.129", "Ni -3.837 6.665 52.422", "Si 0.012 4.442 53.181"], "doped": ["Si -1.917 3.330 8.281", "Si 0.008 4.442 9.041", "Si 0.015 4.438 11.397", "Si 1.941 5.549 12.185", "Si 1.946 5.546 14.543", "Si -3.828 6.657 15.332", "Si -3.822 6.654 17.691", "Si -3.842 6.665 8.281", "Si 1.932 1.108 9.041", "Si 1.940 1.104 11.397", "Si 3.865 2.215 12.184", "Si 3.871 2.212 14.541", "Si -1.904 3.323 15.329", "Si -1.898 3.320 17.687", "Si 1.932 3.331 8.281", "Si 3.857 4.442 9.040", "Si 3.865 4.438 11.396", "Si -1.910 5.549 12.185", "Si -1.904 5.546 14.543", "Si 0.022 6.658 15.329", "Si 0.028 6.655 17.687", "Si 0.008 6.664 8.281", "Si 5.782 1.108 9.041", "Si 5.790 1.104 11.397", "Si 0.015 2.215 12.185", "Si 0.021 2.212 14.543", "Si 1.947 3.323 15.329", "Si 1.953 3.320 17.687", "H -1.917 3.330 6.786", "H -3.842 6.665 6.786", "H 1.932 3.330 6.786", "H 0.008 6.664 6.786", "Si 1.954 1.098 18.477", "Si 1.960 1.096 20.836", "Si 3.885 2.205 21.631", "Si 3.892 2.201 23.994", "Si -1.879 3.318 24.773", "Si -1.870 3.318 27.135", "Si 0.056 4.417 27.958", "Si 0.071 4.410 30.338", "Si 2.011 5.560 31.083", "Si 0.028 4.432 18.472", "Si 0.034 4.429 20.829", "Si 1.958 5.539 21.618", "Si 1.963 5.535 23.975", "Si -3.810 6.648 24.752", "Si -3.806 6.646 27.105", "Si 1.965 1.085 27.898", "Si 1.969 1.079 30.250", "Si 3.893 2.202 31.005", "Si 5.802 1.098 18.476", "Si 5.807 1.095 20.835", "Si 0.034 2.207 21.618", "Si 0.040 2.205 23.975", "Si 1.962 3.315 24.769", "Si 1.968 3.312 27.127", "Si 3.895 4.429 27.898", "Si 3.903 4.430 30.251", "Si -1.879 5.534 31.056", "Si 3.878 4.430 18.477", "Si 3.883 4.426 20.836", "Si -1.890 5.539 21.618", "Si -1.884 5.536 23.975", "Si 0.040 6.640 24.773", "Si 0.045 6.633 27.134", "Si 5.821 1.088 27.894", "Si 5.823 1.088 30.244", "Si 0.045 2.155 31.081", "Si 2.033 5.578 33.454", "Si -3.736 6.603 34.424", "N -3.601 6.529 36.228", "Si 1.562 0.906 36.948", "Si 1.864 1.041 39.308", "Si 3.870 2.215 33.346", "Si -1.890 3.280 34.130", "Si -2.035 3.485 36.449", "Si -0.020 4.462 37.182", "Si 0.060 4.414 39.495", "Si -1.870 5.527 33.412", "Si 0.064 6.670 34.131", "Si -0.184 6.695 36.450", "Si 4.757 1.704 37.648", "Si 5.940 1.019 39.441", "Si 0.039 2.119 33.452", "Si 1.934 3.330 34.099", "Si 1.908 3.349 36.417", "Si 3.852 4.870 36.947", "Ni -1.866 5.527 40.226", "Si -1.871 5.529 42.464", "Si 1.985 3.303 40.738", "Ni -3.786 6.635 43.232", "Si -3.809 6.648 45.530", "Si 0.050 4.420 43.879", "Ni 0.043 2.179 40.259", "Si 0.058 2.189 42.483", "Si 0.048 6.674 40.754", "Ni -1.906 3.287 43.150", "Si -1.900 3.307 45.481", "Si 1.983 1.089 43.930", "Ni 1.988 5.545 40.258", "Si 1.987 5.529 42.482", "Si -1.904 3.295 40.754", "Ni 0.054 6.680 43.149", "Si 0.040 6.666 45.481", "Si 3.901 4.412 43.930", "Ni 3.860 2.220 39.909", "Si 3.891 2.202 42.273", "Si -3.757 6.618 40.857", "Ni 2.006 3.291 43.155", "Si 1.978 3.307 45.487", "Si 5.828 1.084 43.927", "Si 3.884 4.539 39.307", "Ni 5.809 1.095 46.255", "Si 5.788 1.108 48.580", "Si -1.890 5.540 47.010", "Ni 3.860 2.221 49.338", "Si 3.862 2.220 51.662", "Si -3.841 6.667 50.126", "Ni 1.937 3.331 52.422", "Si 5.787 1.108 53.181", "Ni 3.885 4.427 46.260", "Si 3.862 4.440 48.582", "Si 0.032 2.214 47.010", "Ni 1.931 5.551 49.330", "Si 1.937 5.554 51.662", "Si -1.914 3.334 50.133", "Ni 0.012 6.665 52.422", "Si 3.862 4.442 53.181", "Ni 1.962 1.096 46.259", "Si 1.939 1.109 48.581", "Si 1.952 5.540 47.010", "Ni 0.012 2.226 49.330", "Si 0.013 2.220 51.662", "Si 0.009 6.665 50.133", "Ni -1.912 3.331 52.422", "Si 1.937 1.108 53.181", "Ni 0.033 4.430 46.200", "Si 0.012 4.442 48.552", "Si 3.882 2.208 47.024", "Ni -1.912 5.553 49.330", "Si -1.912 5.554 51.662", "Si 1.934 3.333 50.133", "Ni -3.837 6.665 52.422", "Si 0.012 4.442 53.181"]}, "notes_on_the_results": {"warnings": ["At the interface r²SCAN puts N 0.34 eV lower as an interstitial, so the main values aren't those of its lowest site.", "Inside Si, r²SCAN puts N 0.26 eV lower as an interstitial, so the main value from there isn't counted from its lowest site.", "Inside NiSi₂, r²SCAN puts N 0.68 eV lower as an interstitial, so the main value from there isn't counted from its lowest site."]}, "run_times": ["r²SCAN relaxation in our DFT code, 50 runs (144 to 145 atoms): 97 to 858 s each on 16 vCPUs (AMD EPYC).", "search of the dopant's sites with the learned potential PET-MAD (144 atoms): 626 s on 16 vCPUs (AMD EPYC).", "r²SCAN single point in our DFT code, 30 runs (2 to 145 atoms): 3 to 710 s each on 16 vCPUs (AMD EPYC).", "r²SCAN single point in our DFT code, 3 runs (144 atoms): 419 to 479 s each on 32 vCPUs (AMD EPYC).", "HSE06 single point in our DFT code, 5 runs (144 to 145 atoms): 202 to 298 s each on 32 vCPUs (AMD EPYC).", "HSE06 single point in our DFT code, 7 runs (2 to 145 atoms): 7 to 416 s each on 16 vCPUs (AMD EPYC).", "run in our DFT code that needed a larger machine, 2 runs (144 atoms): 568 to 659 s each on 32 vCPUs (AMD EPYC).", "run in our DFT code that needed a larger machine, 2 runs (144 atoms): 812 to 837 s each on 60 vCPUs (Intel Xeon).", "HSE06 single point in our DFT code, 2 runs (144 atoms): 1,258 to 1,371 s each on 60 vCPUs (Intel Xeon).", "r²SCAN band edges of a bulk crystal in our DFT code, 2 runs (2 atoms): 5 s each on 16 vCPUs (AMD EPYC).", "HSE06 band edges of a bulk crystal in our DFT code (2 atoms): 7 s on 16 vCPUs (AMD EPYC)."]}